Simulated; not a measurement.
{"formula": "BiCu3S3", "space_group": "P2_12_12_1", "property": "the optical frequencies, with the atoms that move in each", "method": {"name": "lattice dynamics at Γ, starting from the crystal as relaxed in revPBE+D3", "program": "our DFT code", "run_in": "revPBE+D3", "as_run": ["Our DFT code calculated the vibrations at Γ by perturbation theory in revPBE+D3, for the relaxed crystal."], "in_general": "The harmonic frequencies at the zone centre of the primitive cell are calculated in the ground state's own method and magnetic order, for a metal or an insulator. They leave out the longitudinal shift, anharmonicity and the rest of the zone, so they can't show that a crystal is stable. Against 15 or more crystals' measurements, r²SCAN's and HSE06's highest frequency was typically 2 or 3% off, more if soft. Our DFT code gives the force constants, or VASP the forces on displaced atoms, from which our own scripts take them. The scripts impose the crystal's symmetry and the acoustic sum rule, and find the modes."}, "notes": ["Our DFT code calculated the vibrations at Γ by perturbation theory in revPBE+D3, for the relaxed crystal."], "values": {"lowest_optical_vibration_at_Γ_in_cm⁻¹": 29, "highest_vibration_at_Γ_without_the_longitudinal_shift_in_cm⁻¹": 379}, "structure": {"cell": {"a": 6.128, "b": 7.408, "c": 10.397}, "sites": [["Bi", "4a", 0.1078, 0.1267, 0.256], ["Cu", "4a", -0.004, 0.5533, 0.544], ["Cu", "4a", 0.0105, 0.2195, 0.6181], ["Cu", "4a", 0.0888, 0.3887, 0.9146], ["S", "4a", 0.1293, 0.817, 0.4253], ["S", "4a", 0.1255, 0.8169, 0.074], ["S", "4a", 0.1633, 0.5407, 0.7362]], "relaxed_in": "revPBE+D3", "starting_structure": "a measured one from the Crystallography Open Database"}, "notes_on_the_results": {"notes": ["Optical vibrations at Γ in cm⁻¹, each with the element that has the largest share of its kinetic energy: 29 (57% Bi), 34 (90% Cu), 38 (56% Cu), 39 (67% Bi), 42 (90% Cu), 44 (49% Cu), 45 (61% Cu), 49 (79% Bi), 49 (47% Bi), 52 (60% Cu), 55 (68% Bi), 56 (74% Cu), 57 (72% Cu), 58 (50% Cu), 62 (62% Bi), 74 (88% Cu), 74 (83% Cu), 74 (55% Cu), 76 (81% Cu), 79 (51% Cu), 84 (79% Cu), 84 (72% Cu), 86 (60% Bi), 87 (68% Cu), 90 (69% Cu), 95 (48% Bi), 103 (71% Cu), 104 (76% Cu), 105 (67% Cu), 106 (56% Cu), 108 (75% Cu), 118 (88% Cu), 119 (71% Cu), 119 (70% Cu), 129 (86% Cu), 134 (67% Cu), 139 (58% Cu), 144 (78% Cu), 144 (66% Cu), 149 (76% Cu), 150 (63% Cu), 155 (62% Cu), 155 (81% Cu), 158 (76% Cu), 160 (78% Cu), 183 (87% S), 191 (62% S), 214 (87% S), 217 (77% S), 219 (84% S), 227 (92% S), 230 (92% S), 238 (90% S), 238 (72% S), 242 (76% S), 248 (76% S), 249 (71% S), 249 (70% S), 251 (81% S), 253 (80% S), 259 (74% S), 263 (69% S), 263 (83% S), 263 (81% S), 276 (85% S), 284 (90% S), 285 (85% S), 304 (92% S), 311 (91% S), 320 (84% S), 326 (89% S), 335 (82% S), 338 (86% S), 339 (89% S), 342 (85% S), 353 (92% S), 353 (93% S), 366 (72% S), 370 (74% S), 372 (74% S), 379 (74% S). In a polar crystal these are the transverse frequencies.", "Each element's frequency in cm⁻¹, if one of its atoms moved in every primitive cell, all in step, with the other atoms held, as a root mean square over sites and directions: Bi 81, Cu 151 and S 264. The root mean square of all the frequencies at Γ, with the three acoustic ones as zero, is 202 cm⁻¹."]}, "run_times": {"this_calculation": ["Our DFT code, revPBE+D3 DFPT Γ-point phonons with their ground state, 2 runs (28 atoms): 6.2 min (90 k-points) and 36 min (336 k-points) on 16 vCPUs (Intel Xeon)."]}}